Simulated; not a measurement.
{"fragment": "HCOO", "formula": "CHO2", "covered_by": "(EtCp)*, 3 in the cell, or 1.8 a nm²", "abbreviations": {"EtCp": "ethylcyclopentadienyl, C7H9"}, "face": "Ru(10-15)", "about": "Part of a network of reactions for the thermal atomic layer deposition of Ru on itself. The slab was cut from the crystal at rev-vdW-DF2's lattice (a = 2.711, c = 4.276 Å), and is 7.2 Å thick, with its lowest 50% of atoms held. It has narrow (0001) terraces, between steps of both close-packed sorts. In rev-vdW-DF2's tests of this slab with Cl, CO and an adatom, a finer k-mesh than the energies' moved an energy of adsorption by up to 0.01 eV (0.6%), a wider cell (where the site was the same) by 0.01 eV (0.6%), and more held layers by 0.13 eV (7.0%), where the percentages are of those energies' mean size.", "method": "Plane-wave PAW DFT in our DFT code. rev-vdW-DF2 made the structures and vibrations, from starts that learned potentials proposed, and r²SCAN+rVV10, optB88-vdW and RPBE are single points on those structures. optB88-vdW is close kin to rev-vdW-DF2, so their agreement shows little. RPBE has no dispersion, so it binds large fragments too weakly, to the slab and to each other. A star marks what is adsorbed. Energies are electronic, with no zero-point energy unless they say so. PET-MAD ran with D3 dispersion. The slab is Ru100, with its lowest 50 atoms held, in a cell of 1.69 nm² by 25 Å, with a dipole correction. Its k-mesh is 2×2 shifted for structures and 2×2 shifted for energies, which are extrapolated from a Gaussian smearing of 0.2 eV. Each energy had a search for lower electronic states. rev-vdW-DF2's also tested for a magnet, and the other methods have spin only where it found one. In a bond or a structure the slab's atoms are marked (s) and the layer's (l), and z is from the slab's highest atom under the layer alone. Atoms count as bonded within 1.22 times the sum of their covalent radii plus 0.1 Å, and hollows of different stacking aren't told apart. Wavenumbers are with the slab held still, so by the reduced mass the stretch of a bond to one of its atoms is too low, by up to about half where that atom is much the lighter. The layer is held still too, so the stretch of a heavy atom's bond to one of its light atoms can be several times too low. The layer's copies are spectators, and whatever the equation names is added to them. Every structure has that same count, which stay whole on the slab but are arranged anew, and its energy is taken against the layer alone, as its own search arranged it, which needn't be the lowest way. What is added can squeeze the spectators into the rest of a small cell, which can cost more than on a wide face at this coverage. Only a metal atom that is added, bare or in a complex, may bond to spectators, and not if one of its ligands is their like. Any other bond to one counts as another species, and so as another step. Whether such a layer would form, or last at a process's temperature, isn't tested here.", "the_layer_alone_in_rev-vdW-DF2": {"copies_by_their_bonds": {"C to 1 Ru (×4)": 2, "C to 1 Ru (×5)": 1}}, "known_errors": ["Against 9 binding energies of H, O and small molecules on Ru, Rh and Ir, derived from measurements, the mean absolute error was 0.33 eV (29% of the mean size) in rev-vdW-DF2, 0.49 (43%) in r²SCAN+rVV10, 0.33 (29%) in optB88-vdW and 0.29 (25%) in RPBE. In rev-vdW-DF2, all of them were too strong. RPBE's error is mostly that of NH₃ and two alkanes, which it binds too weakly or not at all. In rev-vdW-DF2, 7 differences between them of over 0.2 eV (0.61 on average) were 25% off, and 100% had the right sign. So rev-vdW-DF2 missed our pass mark (0.2 eV and 25%, with differences under 50% off and 85% right in sign). Trends between faces are barely tested. No measured case had a halogen, a precursor or a large ligand, or was on Mo or a compound.", "That check is of clean faces. Among spectators only two values were checked, water's binding among O on Ru and CO's barrier to burning among O on Rh (with 0.44 of a layer, against the measured 0.5), and the mean absolute error was 0.18 eV (20% of the mean size) in rev-vdW-DF2, 0.33 (37%) in r²SCAN+rVV10, 0.18 (21%) in optB88-vdW and 0.27 (30%) in RPBE. These are too few for a pass.", "A lower arrangement may exist. A fragment that is no step's reactant has seldom had such a start.", "Of 161 random states and tops on covered faces, a search twice as long from another seed found one lower by over 0.1 eV for 29 (18%), by 1.12 eV at most, and only a higher one for 25. It found one for 1 of the 2 that had none.", "In 14 random cases with no spin in the narrower cells, VASP's r²SCAN+rVV10 gave the saddles' heights over their two ends within 0.008 eV of this program's on average (1.0% of their mean size), and 0.04 eV at worst."], "search": "The learned potential PET-MAD relaxed 66 starts, and then 32 changes to the lowest. Some were set aside, as it bonded to a spectator (3 starts); a spectator broke up (1 start). Another learned potential relaxed the lowest again. DFT relaxed 4 of the proposed structures.", "reaction": "2 H2O(g) + CH4(g) → HCOO* + 3.5 H2(g)", "its_energy_eV": {"covered": {"rev-vdW-DF2": -0.07, "r²SCAN+rVV10": 0.0, "optB88-vdW": -0.19, "RPBE": 1.14, "range": "1.33 eV, 380% of their mean size (0.19 eV without RPBE)", "signs": "differ, but only by RPBE's"}, "clean": {"rev-vdW-DF2": 0.05, "r²SCAN+rVV10": 0.09, "optB88-vdW": -0.08, "RPBE": 0.8}}, "rise_from_the_clean_face_eV": {"rev-vdW-DF2": -0.12, "r²SCAN+rVV10": -0.1, "optB88-vdW": -0.11, "RPBE": 0.34, "range": "0.46 eV, 275% of their mean size (0.02 eV without RPBE)", "signs": "differ, but only by RPBE's"}, "in_rev-vdW-DF2": {"bonded": "O to 1 Ru (×2)", "bonded_on_the_clean_face": "O to 1 Ru (×2)", "bonds_to_the_slab_Å": {"O1–Ru(s)": [2.09], "O4–Ru(s)": [2.1]}, "own_bonds_Å": {"O1–C2": 1.26, "C2–H3": 1.11, "C2–O4": 1.27}, "bader_charge_e": -0.65, "bader_charges_e": {"O1": -1.13, "C2": 1.57, "H3": 0.06, "O4": -1.14}, "work_function_eV": {"the_layer_alone": 3.8, "with_it": 3.72}, "wavenumbers_cm-1": "58 121 137 296 310 338 735 946 1285 1327 1488 2927", "to_the_nearest_spectators_Å": ["O4–H(l) 2.37", "O4–H(l) 2.74", "O1–H(l) 3.00"], "structure_Å": "O1 0.00 0.00 1.85; C2 0.40 -1.07 2.39; H3 0.10 -1.23 3.45; O4 1.11 -1.98 1.86; Ru(s) 0.46 0.45 -0.14; Ru(s) 1.74 -1.91 -0.14; H(l) 2.98 -3.32 2.40; H(l) -0.68 -4.04 1.57; H(l) -2.14 1.11 3.63"}, "notes": ["Some of the clean face's values are from a cell of another width."], "run_times": ["a search for a fragment's layers with the learned potential PET-MAD (260 atoms): 8,901 s on 16 vCPUs (AMD EPYC).", "anneals by molecular dynamics, and relaxations with a learned potential, and not DFT (148 atoms): 145 s on one shared H100.", "relaxations with a learned potential, and not DFT, 2 runs (148 to 152 atoms): 2 s each on one shared H100.", "rev-vdW-DF2 relaxation of a slab in our DFT code, 8 runs (148 to 152 atoms): 426 to 1,636 s each on 16 vCPUs (AMD EPYC, Intel Xeon).", "rev-vdW-DF2 single point on a slab in our DFT code, with a search for lower electronic states, 4 runs (148 to 152 atoms): 83 to 1,580 s each on 16 vCPUs (AMD EPYC, Intel Xeon).", "a search for a fragment's poses with the learned potential PET-MAD (104 atoms): 633 s on 16 vCPUs (Intel Xeon).", "a search for a fragment's poses among spectators with the learned potential PET-MAD (152 atoms): 1,418 s on 16 vCPUs (Intel Xeon).", "r²SCAN+rVV10 single point on a slab in our DFT code, with a search for lower electronic states, 2 runs (148 to 152 atoms): 313 to 333 s each on 16 vCPUs (AMD EPYC).", "optB88-vdW single point on a slab in our DFT code, with a search for lower electronic states, 2 runs (148 to 152 atoms): 115 to 184 s each on 16 vCPUs (Intel Xeon).", "RPBE single point on a slab in our DFT code, with a search for lower electronic states, 2 runs (148 to 152 atoms): 82 to 281 s each on 16 vCPUs (AMD EPYC, Intel Xeon).", "rev-vdW-DF2 force constants of an adsorbate by finite differences in our DFT code (152 atoms): 1,023 s on 16 vCPUs (AMD EPYC)."]}